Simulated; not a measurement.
{"formula": "Ba3Ag2Te4", "space_group": "C2/m", "property": "Seebeck coefficient against doping and temperature", "of": {"carriers": "holes"}, "method": {"name": "Boltzmann equation at a constant relaxation time, on r²SCAN's bands with spin–orbit coupling and without rVV10", "program": "The DFT code and BoltzTraP2 26.3.1", "known_error": "In our only tests with gaps over 1 eV in r²SCAN, on three oxides and TiCoSb, whose gaps reach 2.2 eV, it fell short of all 14 measured coefficients, typically by a third."}, "notes": ["BoltzTraP2 interpolated the bands from 207 k-points that symmetry leaves distinct, and misses further points near the edges by about 2 meV.", "Each mass is that of one parabolic band with as many holes and the same conductivity or Seebeck coefficient.", "The values without an axis are for grains of all orientations side by side. In so low a symmetry the axes are the conductivity's principal ones, which are found anew at each doping and temperature.", "While one sign of carrier conducts, the coefficient depends on how the relaxation time changes with energy, and not on its length. The second set of values has scattering in proportion to the density of states, which in doped crystals missed measurements by more, nearly always falling short, and sometimes had the wrong sign.", "Doping only moves the Fermi level in the static crystal's bands, which is crude at 10²¹ per cm³. Phonon drag and polarons are left out, and whether the crystal can be so doped or so heated isn't calculated.", "The remaining notes are on the crystal's structure and ground state.", "r²SCAN+rVV10 puts Cu's and Ag's filled d levels too high, so such a compound's gap is typically 0.6 to 1.1 eV too narrow, and can close.", "With spin–orbit coupling a gap in r²SCAN+rVV10 is usually too narrow, so it needn't be nearer the real one than the gap without."], "values": {"net_doping_per_cm3": [1e+18, 1e+19, 1e+20, 1e+21], "seebeck_coefficient_microvolt_per_K": {"300 K": [440, 256, 132, 39], "600 K": [589, 394, 218, 75], "900 K": [659, 462, 271, 104]}, "seebeck_coefficient_with_scattering_by_density_of_states_microvolt_per_K": {"300 K": [336, 152, 46, 11], "600 K": [468, 275, 115, 26], "900 K": [550, 354, 173, 44]}, "seebeck_coefficient_by_axis_microvolt_per_K": {"best conducting": {"300 K": [428, 244, 138, 48], "600 K": [601, 406, 230, 88], "900 K": [674, 477, 287, 118]}, "second": {"300 K": [442, 259, 123, 29], "600 K": [573, 378, 203, 62], "900 K": [640, 442, 251, 99]}, "third": {"300 K": [454, 269, 135, 35], "600 K": [593, 397, 217, 67], "900 K": [658, 461, 270, 86]}}, "conductivity_over_relaxation_time_1e18_per_ohm_m_s": {"300 K": [0.041, 0.39, 3.1, 23], "600 K": [0.031, 0.31, 2.9, 22], "900 K": [0.026, 0.26, 2.5, 19]}, "conductivity_over_relaxation_time_by_axis_1e18_per_ohm_m_s": {"best conducting": {"300 K": [0.048, 0.45, 3.5, 31], "600 K": [0.035, 0.35, 3.4, 29], "900 K": [0.032, 0.32, 3.1, 27]}, "second": {"300 K": [0.044, 0.41, 3.4, 21], "600 K": [0.033, 0.32, 2.9, 18], "900 K": [0.025, 0.25, 2.4, 16]}, "third": {"300 K": [0.031, 0.3, 2.6, 19], "600 K": [0.025, 0.25, 2.4, 17], "900 K": [0.021, 0.21, 2.0, 15]}}, "undoped_seebeck_coefficient_microvolt_per_K": {"900 K": -214}, "undoped_seebeck_coefficient_with_scattering_by_density_of_states_microvolt_per_K": {"900 K": -371}, "undoped_seebeck_coefficient_by_axis_microvolt_per_K": {"best conducting": {"900 K": -435}, "second": {"900 K": -163}, "third": {"900 K": 566}}, "undoped_conductivity_over_relaxation_time_1e18_per_ohm_m_s": {"900 K": 0.00058}, "undoped_conductivity_over_relaxation_time_by_axis_1e18_per_ohm_m_s": {"best conducting": {"900 K": 0.00098}, "second": {"900 K": 0.00051}, "third": {"900 K": 0.00024}}, "undoped_carriers_of_each_sign_per_cm3": {"900 K": 8500000000000000.0}, "fermi_level_below_the_valence_band_top_eV": {"300 K": [-0.06, 0.0, 0.09, 0.28], "600 K": [-0.2, -0.08, 0.05, 0.27], "900 K": [-0.38, -0.2, -0.01, 0.24]}, "conductivity_mass_in_electron_masses": {"300 K": [0.69, 0.73, 0.9, 1.2], "600 K": [0.9, 0.91, 0.98, 1.3], "900 K": [1.1, 1.1, 1.1, 1.5]}, "seebeck_mass_in_electron_masses": {"300 K": [0.66, 0.71, 1.1, 1.3], "600 K": [1.1, 1.1, 1.2, 1.3], "900 K": [1.2, 1.2, 1.2, 1.3]}, "highest_power_factor_over_relaxation_time_1e10_W_per_m_K2_s": {"300 K": 6.6, "600 K": 17, "900 K": 25}, "doping_at_that_power_factor_per_cm3": {"300 K": 3e+20, "600 K": 3e+20, "900 K": 4e+20}, "seebeck_coefficient_at_that_power_factor_microvolt_per_K": {"300 K": 94, "600 K": 140, "900 K": 162}, "with_a_coefficient_of_at_least_100_microvolt_per_K": {"highest_power_factor_over_relaxation_time_1e10_W_per_m_K2_s": {"300 K": 6.5}, "doping_at_that_power_factor_per_cm3": {"300 K": 2e+20}, "seebeck_coefficient_at_that_power_factor_microvolt_per_K": {"300 K": 101}}, "gap_of_these_bands_eV": 1.47}, "structure": {"cell": {"a": 15.866, "b": 4.638, "c": 10.136, "beta": 123.75}, "sites": [["Ag", "4i", 0.3076, 0, 0.6138], ["Ba", "2a", 0, 0, 0], ["Ba", "4i", 0.3663, 0, 0.2836], ["Te", "4i", 0.0848, 0, 0.4021], ["Te", "4i", 0.3202, 0, 0.9065]], "relaxed_in": "r²SCAN+rVV10", "starting_structure": "a calculated one from the Alexandria database"}, "ground_state": {"method": "r²SCAN+rVV10", "program": "dft", "energy_above_hull_meV_per_atom": 32, "magnetic_order": "none"}, "notes_on_the_results": {"notes": ["The bands have a gap of 1.47 eV, against a gap of 1.69 eV without spin–orbit coupling.", "Within 0.3 eV of their top, the valence bands have maxima at Γ (one valley) and at Γ (one valley, 0.11 eV lower).", "The undoped values hang on the gap, and the coefficient above all on the assumption that electrons and holes have the same relaxation time. At 900 K they hold only for a perfect crystal, since a real one's defects can outnumber so few carriers. At 300 and 600 K the gap is too wide for the sums to give them.", "The highest power factor is sought among the dopings of 10¹⁷ to 10²¹ per cm³ that give the coefficient the carriers' own sign, and leave the Fermi level within 0.5 eV of the gap. At 300 K its coefficient is under 100 μV/K in size, so the carriers' own conduction of heat would leave a poor thermoelectric."]}, "run_times": {"this_property": ["r²SCAN single point, 2 runs (9 atoms): 12 s (36 k-points) and 19 s (135 k-points) on 4 vCPUs (AMD EPYC).", "r²SCAN single point with band energies (9 atoms, 36 k-points, bands at 86 k-points): 11 s on 16 vCPUs (AMD EPYC).", "r²SCAN single point with band energies (9 atoms, 36 k-points, bands at 27 k-points): 18 s on 4 vCPUs (AMD EPYC).", "r²SCAN+SOC single point with band energies, 3 runs (9 atoms, 36 k-points): from 16 s (bands at 40 k-points) to 33 s (bands at 123 k-points) on 16 vCPUs (AMD EPYC), summing to 76 s.", "BoltzTraP2, band interpolation and Boltzmann transport (9 atoms, 10 bands, 207 irreducible k-points): 4 s on 4 vCPUs (AMD EPYC).", "BoltzTraP2, band interpolation and search for valleys (9 atoms, 10 bands, 207 irreducible k-points): 3 s on 4 vCPUs (AMD EPYC).", "Together these used 27 vCPU-minutes."]}}